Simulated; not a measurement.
{"formula": "LiAlCr4S8", "space_group": "F-43m", "property": "relaxed structure and formation energy", "method": {"name": "r²SCAN", "program": "dft", "known_error": "On compounds other than oxides and halides in our tests, it missed measured formation enthalpies by 0.06 eV per atom and volumes by 1.6% on average. Its competing phases and elements may have used any of our builds. Put on one zero, their energies agreed within 0.13 meV per atom in nine of ten, but about one magnetic run in fifty ended in another state."}, "notes": ["A learned potential took the relaxation's first steps, and DFT finished it. No distortion of lower symmetry was looked for, except any that an order of spins or orbitals brings, so the crystal may be unstable against one.", "The hull is built from a list of measured and predicted phases of these elements, in the same method. Most of those were relaxed by a learned potential and then loosely by DFT, which in a few left the potential's cell as it was.", "In our tests the cohesive energies of 22 transition metals missed by 0.4 eV per atom on average, and a compound carries its elements' errors in proportion.", "A label such as S1 counts that element's sites, in the structure's order.", "The formation energy is relative to bcc Li, fcc Al, antiferromagnetic bcc Cr and orthorhombic S₈.", "Our list of phases has no other structure of this formula, so none was compared.", "Its gap is called direct or indirect in the zone of the magnetic cell, which is twice as large as the crystal's primitive cell and folds its bands.", "r²SCAN can choose the wrong magnetic order, or give one to a crystal that really has none."], "caution": "Some of these results are doubtful; see the notes after them.", "values": {"formation_energy_eV_per_atom": -1.184, "energy_above_hull_meV_per_atom": 0, "cohesive_energy_eV_per_atom": 4.24, "band_gap_eV": 1.82, "gap_is_direct": true, "least_direct_gap_eV": 1.82, "density_g_per_cm3": 3.3, "volume_Å3_per_atom": 17.94, "magnetic_order": "antiferromagnetic", "kind_of_order_is_decided_in_this_method": true, "net_moment_μB_per_formula_unit": 0.0, "dimensions_of_bonding": 3, "is_polar": false, "nearest_neighbours_Å": {"Al–S": 2.29, "Cr–S": 2.36, "Li–S": 2.36}, "neighbours": {"Li": "4 S at 2.36 Å [LiS₄ tetrahedron]", "Al": "4 S at 2.29 Å [AlS₄ tetrahedron]", "Cr": "6 S (3 at 2.36 and 3 at 2.48 Å) [CrS₆ octahedron, angles 85 to 94°]", "S1": "1 Al at 2.29 Å and 3 Cr at 2.48 Å", "S2": "3 Cr at 2.36 Å and 1 Li at 2.36 Å"}, "shortest_distances_of_other_pairs_Å": {"Cr–Cr": 3.44}, "lowest_mixture_of_other_formulas": [{"formula": "Cr2S3", "space_group": "R-3", "share_of_atoms": 0.714, "formation_energy_eV_per_atom": -1.044, "structure_is_from": "the Materials Project"}, {"formula": "LiAlS2", "space_group": "Pna2_1", "share_of_atoms": 0.286, "formation_energy_eV_per_atom": -1.475, "structure_is_from": "the Materials Project"}], "energy_above_that_mixture_meV_per_atom": -17}, "structure": {"cell": {"a": 10.015}, "sites": [["Li", "4a", 0, 0, 0], ["Al", "4c", 0.25, 0.25, 0.25], ["Cr", "16e", 0.6285, 0.6285, 0.6285], ["S", "16e", 0.3818, 0.3818, 0.3818], ["S", "16e", 0.8638, 0.8638, 0.8638]], "relaxed_in": "r²SCAN", "before_relaxation": {"source": "a calculated one, made by putting other elements into a structure from the Materials Project or the Crystallography Open Database and relaxing it with the learned potential PET-OMat", "space_group": "F-43m", "cell": {"a": 10.035}, "sites": [["Li", "4a", 0, 0, 0], ["Al", "4c", 0.25, 0.25, 0.25], ["Cr", "16e", 0.629, 0.629, 0.629], ["S", "16e", 0.3829, 0.3829, 0.3829], ["S", "16e", 0.8635, 0.8635, 0.8635]]}}, "notes_on_the_results": {"notes": ["Through its 4 S, Li shares corners with 12 Cr. Through its 4 S, Al shares corners with 12 Cr. Through its 6 S, Cr shares edges with 6 Cr, and corners with 3 Li and 3 Al.", "The relaxed crystal is itself among the listed phases, one built by analogy with a form of LiGaCr₄S₈.", "Without a U, the gap in r²SCAN of a compound with moments on an open d shell can be several times too narrow."]}, "run_times": {"relaxation_and_ground_state": ["The learned potential PET-OMat, first guess at the structure, which DFT may not use (14 atoms): 8 s on 4 vCPUs (Intel Xeon).", "r²SCAN single point, 8 runs: from 7 s (14 atoms, 4×4×4 k-mesh, light settings) to 56 s (28 atoms, 108 k-points, spin-polarised) on 4 vCPUs (Intel Xeon), summing to 2.8 min.", "r²SCAN single point, 2 runs (spin-polarised): 7 s (28 atoms, 32 k-points, light settings) and 11 s (14 atoms, 6×6×6 k-mesh) on 16 vCPUs.", "r²SCAN relaxation (14 atoms, 4×4×4 k-mesh, spin-polarised, 6 steps): 51 s on 4 vCPUs (Intel Xeon).", "r²SCAN relaxation (28 atoms, 36 k-points, spin-polarised, 5 steps): 4 s on one H100 GPU.", "r²SCAN single point with band energies (28 atoms, 108 k-points, bands at 29 k-points, spin-polarised): 4 s on one H100 GPU.", "r²SCAN single point with band energies, 2 runs (28 atoms, 108 k-points, spin-polarised): 37 s (bands at 12 k-points) and 44 s (bands at 6 k-points) on 4 vCPUs.", "Together these used 25 vCPU-minutes and 8 s of an H100."]}}